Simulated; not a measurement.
{"formula": "C11H17Br2InN4OS", "space_group": "P-1", "property": "effective masses", "method": {"name": "r²SCAN+rVV10 without spin–orbit coupling or phonons, as the bare bands' conductivity masses, averaged over each edge's carriers at 300 K", "program": "The DFT code and BoltzTraP2 26.3.1"}, "notes": ["A carrier's mass is the harmonic mean over directions.", "The distance to the next band is the least at one k-point, among the states within 0.1 eV of the edge.", "Coordinates of k are in the reciprocal axes of the conventional cell.", "The remaining notes are on the crystal's structure and ground state.", "In a crystal of molecules, the gap in r²SCAN+rVV10 was typically 35 to 45% narrower than by G₀W₀ in our tests."], "values": {"electron_mass_mₑ": 5.7, "electron_masses_by_direction_mₑ": {"at 14° from [10−1]": 3.9, "at 18° from b": 5.1, "at 21° from [1−11]": 14}, "electron_density_of_states_mass_mₑ": 5.9, "effective_density_of_conduction_states_at_300_K_per_cm3": 3.6e+20, "conduction_bottom_at": "zone-boundary point k = (0, 0, 0.5)", "distance_to_the_next_conduction_band_eV": 0.02, "hole_mass_mₑ": 3.4, "hole_masses_by_direction_mₑ": {"at 7° from [10−1]": 1.6, "at 30° from [101]": 7.2, "at 2° from b": 11}, "hole_density_of_states_mass_mₑ": 3.4, "effective_density_of_valence_states_at_300_K_per_cm3": 1.6e+20, "valence_top_at": "zone-boundary point k = (0.5, 0, 0)", "distance_to_the_next_valence_band_eV": 0.11}, "structure": {"cell": {"a": 7.063, "b": 9.985, "c": 12.24, "alpha": 82.76, "beta": 75.5, "gamma": 72.39}, "sites": [["N", "2i", -0.0004, 0.3955, 0.2355], ["N", "2i", 0.0809, 0.5194, 0.679], ["N", "2i", 0.1641, 0.2059, 0.0767], ["N", "2i", 0.2493, 0.4873, 0.4966], ["H", "2i", 0.0451, 0.6449, 0.1899], ["H", "2i", 0.091, 0.3359, 0.5617], ["H", "2i", 0.1304, 0.6268, 0.0418], ["H", "2i", 0.2083, 0.0088, 0.0237], ["H", "2i", 0.233, 0.6207, 0.3494], ["H", "2i", 0.2498, 0.0447, 0.4638], ["H", "2i", 0.3046, 0.5646, 0.1289], ["H", "2i", 0.3502, 0.2812, 0.5674], ["H", "2i", 0.3801, 0.9192, 0.3597], ["H", "2i", 0.3338, 0.4706, 0.9296], ["H", "2i", 0.3965, 0.4466, 0.3299], ["H", "2i", 0.2815, 0.2956, 0.4353], ["H", "2i", 0.3959, 0.1623, 0.2519], ["H", "2i", 0.4137, 0.0539, 0.8334], ["H", "2i", 0.4725, 0.5713, 0.3868], ["H", "2i", 0.4812, 0.2898, 0.7865], ["H", "2i", 0.4932, 0.9649, 0.6087], ["In", "2i", 0.0307, 0.8246, 0.7493], ["C", "2i", 0.107, 0.4368, 0.1415], ["C", "2i", 0.1474, 0.5764, 0.1245], ["C", "2i", 0.1714, 0.5748, 0.5821], ["C", "2i", 0.1949, 0.3349, 0.0535], ["C", "2i", 0.2403, 0.1095, -0.0007], ["C", "2i", 0.2422, 0.3415, 0.5167], ["C", "2i", 0.3095, 0.3674, 0.9482], ["C", "2i", 0.3428, 0.5346, 0.3844], ["C", "2i", 0.3553, 0.1353, 0.8934], ["C", "2i", 0.361, 0.0251, 0.3834], ["C", "2i", 0.3906, 0.2664, 0.8682], ["O", "2i", 0.285, 0.1276, 0.3001], ["S", "2i", 0.1976, 0.7448, 0.5536], ["Br", "2i", 0.0162, 0.9109, 0.2621], ["Br", "2i", 0.3541, 0.7514, 0.8463]], "relaxed_in": "r²SCAN+rVV10", "starting_structure": "a measured one from the Crystallography Open Database"}, "ground_state": {"method": "r²SCAN+rVV10", "program": "dft", "energy_above_hull_meV_per_atom": 209, "magnetic_order": "none"}, "notes_on_the_results": {"on_the_method": {"known_error": "We have no test on crystals of molecules or on bands as narrow as its electrons' and holes', whose masses depend strongly on the functional, and whose real carriers often hop as small polarons."}}, "run_times": {"this_property": ["r²SCAN+rVV10 single point with band energies, 6 runs (74 atoms, 16 k-points): from 8 s (bands at 1 k-point) to 2.5 min (bands at 320 k-points) on 16 vCPUs, summing to 9.3 min.", "BoltzTraP2, band interpolation and Boltzmann transport (74 atoms, 4 bands, 561 irreducible k-points): 3 s on 4 vCPUs (Intel Xeon).", "Together these used 2.5 vCPU-hours."]}}